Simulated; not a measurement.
{"formula": "Sr10Fe5WMo4O30", "space_group": "P-1", "property": "magnetic ground state among collinear orders", "method": {"name": "r²SCAN+U (U = 2.5 eV on Fe, 3 eV on W and 2.7 eV on Mo)", "program": "dft", "known_error": "On oxides and halides with a U in our tests, it told rightly whether a magnet has a net moment or is an antiferromagnet in 158 of 184, missed measured ordered moments by 0.3 μB on average, and gave an order to 10 of 11 that really have none. Its competing phases and elements may have used any of our builds. Put on one zero, their energies agreed within 0.13 meV per atom in nine of ten, but about one magnetic run in fifty ended in another state."}, "notes": ["The moments are spins alone, and a site's is that within a sphere whose radius is about 0.4 of its atom's shortest bond. That holds only a third to three quarters of a 4d or 5d ion's spin.", "A label such as Fe1 counts that element's sites, in the structure's order.", "The values with spin–orbit coupling rest on a further run, with no atom moved and the spins started along c. All the others leave it out.", "The crystal's structure is within 0.1 Å of space group C2/m.", "The gap in r²SCAN+U may be too narrow, but a U on Mo or W can also open a gap in a crystal that is really a metal."], "caution": "Some of these results are doubtful; see the notes after them.", "values": {"magnetic_order": "antiferromagnetic", "kind_of_order_is_decided_in_this_method": true, "net_moment_μB_per_formula_unit": 0.0, "site_moments_μB": {"Fe1": [3.51, -3.51], "Fe2": [3.91, -3.91], "Fe3": [3.92, -3.92], "Mo1": [0.47, -0.47], "Mo2": [0.45, -0.45], "O15": [0.12, -0.12], "O2": [0.04, -0.04], "O13": [0.1, -0.1], "O12": [0.1, -0.1], "O8": [0.07, -0.07], "O9": [0.07, -0.07], "O10": [0.08, -0.08], "O5": [0.07, -0.07], "O6": [0.07, -0.07], "O7": [0.03, -0.03], "O14": [0.09, -0.09], "O4": [0.09, -0.09], "O3": [0.1, -0.1], "O11": [0.09, -0.09]}, "with_spin_orbit": {"sizes_of_spin_moments_μB": {"Fe": {"from": 3.51, "to": 3.92}, "Mo": 0.46}}, "without_it_on_the_same_k_points": {"sizes_of_spin_moments_μB": {"Fe": {"from": 3.51, "to": 3.92}, "Mo": 0.46}}, "list_of_orders": [{"order": "the ground state's order (spins opposed in none of the Fe–Mo pairs at 3.87 Å, all at 3.89 Å, all at 3.91 Å, 3/4 at 3.95 Å, none of the Mo–Mo pairs at 5.53 Å and 1/3 at 5.55 Å)", "energy_meV_per_magnetic_atom": -49}, {"order": "Fe opposed to Mo (spins opposed in all of the Fe–Mo pairs at 3.87 Å, all at 3.89 Å, all at 3.91 Å, all at 3.95 Å, none of the Mo–Mo pairs at 5.53 Å and none at 5.55 Å)", "energy_meV_per_magnetic_atom": -48}, {"order": "spins opposed in none of the Fe–Mo pairs at 3.87 Å, all at 3.89 Å, none at 3.91 Å, 3/4 at 3.95 Å, all of the Mo–Mo pairs at 5.53 Å and all at 5.55 Å", "energy_meV_per_magnetic_atom": -47}, {"order": "parallel spins", "energy_meV_per_magnetic_atom": 0}]}, "structure": {"cell": {"a": 5.556, "b": 8.025, "c": 14.714, "alpha": 105.81, "beta": 100.77, "gamma": 89.93}, "sites": [["Sr", "2i", 0.0939, 0.348, 0.2021], ["Sr", "2i", 0.0947, 0.8546, 0.2025], ["Sr", "2i", 0.3038, 0.5507, 0.5999], ["Sr", "2i", 0.3046, 0.0493, 0.6004], ["Sr", "2i", 0.4996, 0.7543, 0.9998], ["Fe", "1a", 0, 0, 0], ["Fe", "2i", 0.205, 0.2008, 0.4013], ["Fe", "2i", 0.4006, 0.399, 0.7982], ["W", "1c", 0, 0.5, 0], ["Mo", "2i", 0.195, 0.6999, 0.3998], ["Mo", "2i", 0.4052, 0.9001, 0.8004], ["O", "2i", 0.0504, 0.7579, 0.5104], ["O", "2i", 0.0003, 0.7355, 0.9977], ["O", "2i", 0.0907, 0.8562, 0.7146], ["O", "2i", 0.1356, 0.3439, 0.6853], ["O", "2i", 0.1909, 0.4522, 0.4019], ["O", "2i", 0.1483, 0.4405, 0.8881], ["O", "2i", 0.2463, 0.9596, 0.9131], ["O", "2i", 0.1924, 0.9483, 0.3986], ["O", "2i", 0.3216, 0.5423, 0.0815], ["O", "2i", 0.2825, 0.0595, 0.1208], ["O", "2i", 0.404, 0.6508, 0.8028], ["O", "2i", 0.3404, 0.6413, 0.2875], ["O", "2i", 0.4366, 0.1607, 0.3151], ["O", "2i", 0.4063, 0.1499, 0.799], ["O", "2i", 0.4707, 0.258, 0.5184]], "relaxed_in": "r²SCAN+U (U = 2.5 eV on Fe, 3 eV on W and 2.7 eV on Mo)", "starting_structure": "a calculated one from the Materials Project"}, "ground_state": {"method": "r²SCAN+U", "program": "dft", "energy_above_hull_meV_per_atom": 1}, "notes_on_the_results": {"notes": ["By their coarse meshes of k-points, the list's energies can be several meV off.", "Spins are opposed in all of the Fe3–Mo1 pairs at 3.90 Å and in all of the Fe2–Mo2 pairs at 3.90 Å. The pairs that O bridges at over 140° are Fe–O–Mo at 3.92 Å (160 to 165°), 5/7 opposed; and Fe–O–Mo at 3.99 Å (168°) and 4.01 Å (177 to 179°), all opposed.", "This is the lowest state found from 56 collinear starts. The list's distances and energies, per Fe or Mo atom, are from rougher runs with fewer k-points, on the structure relaxed from parallel spins. With the two compared states relaxed and with the full k-points, this state lies 69 meV per Fe or Mo atom below parallel spins. The list leaves out further states, from −47 up.", "The electrons with a U may settle in several states, and this is the lowest that a search found in this cell."]}}